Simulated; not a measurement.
{"formula": "RbTl2InCl6", "space_group": "R-3", "property": "effective masses", "method": {"name": "r²SCAN+rVV10 without spin–orbit coupling or phonons, as the bare bands' conductivity masses, averaged over each edge's carriers at 300 K", "program": "The DFT code and BoltzTraP2 26.3.1"}, "notes": ["A carrier's mass is the harmonic mean over directions.", "The distance to the next band is the least at one k-point, among the states within 0.1 eV of the edge.", "Spin–orbit coupling on its heavy atoms can change the masses markedly.", "Coordinates of k are in the reciprocal axes of the conventional cell.", "The remaining notes are on the crystal's structure and ground state.", "Without spin–orbit coupling, the gap in r²SCAN+rVV10 of a halide of Tl or Pb is typically about 10% too narrow."], "caution": "Some of these results are doubtful; see the notes after them.", "structure": {"cell": {"a": 8.035, "c": 16.761}, "sites": [["Rb", "3a", 0, 0, 0], ["Tl", "6c", 0, 0, 0.2647], ["In", "3b", 0, 0, 0.5], ["Cl", "18f", 0.0329, 0.27, 0.5877]], "relaxed_in": "r²SCAN+rVV10", "starting_structure": "a calculated one from the Alexandria database"}, "values": {"electron_mass_mₑ": 5.1, "electron_masses_by_direction_mₑ": {"in the ab plane": 6.6, "along c": 3.5}, "electron_density_of_states_mass_mₑ": 7.2, "effective_density_of_conduction_states_at_300_K_per_cm3": 4.8e+20, "conduction_bottom_at": "Γ", "distance_to_the_next_conduction_band_eV": 0.44, "hole_mass_mₑ": 2.3, "hole_masses_by_direction_mₑ": {"in the ab plane": 1.9, "along c": 3.9}, "hole_density_of_states_mass_mₑ": 2.2, "effective_density_of_valence_states_at_300_K_per_cm3": 8e+19, "valence_top_at": "zone-boundary point k = (0, 0, 1.5)", "distance_to_the_next_valence_band_eV": 0.18}, "ground_state": {"method": "r²SCAN+rVV10", "program": "dft", "energy_above_hull_meV_per_atom": 43, "magnetic_order": "none"}, "notes_on_the_results": {"notes": ["With spin–orbit coupling the conduction bottom is at the zone-boundary point k = (0, 0, 1.5), so the electrons' masses may differ from these.", "The remaining notes are on the crystal's structure and ground state.", "The crystal's relaxation began in space group R3 with 10 atoms in the primitive cell, and ended within 0.03 Å of the higher symmetry of space group R-3."], "on_the_method": {"known_error": "We have no test on bands as narrow as its electrons', whose masses depend strongly on the functional, and whose real carriers often hop as small polarons, while in our tests the holes' masses of nine semiconductors were 13% off HSE06's."}}, "run_times": {"this_property": ["r²SCAN+rVV10 single point with band energies (10 atoms, 50 k-points, bands at 30 k-points): 21 s on 4 vCPUs (Intel Xeon).", "r²SCAN+rVV10 single point with band energies, 4 runs (10 atoms, 50 k-points): from 16 s (bands at 109 k-points) to 57 s (bands at 320 k-points) on 16 vCPUs, summing to 2.5 min.", "BoltzTraP2, band interpolation and Boltzmann transport (10 atoms, 3 bands, 326 irreducible k-points): 3 s on 4 vCPUs (Intel Xeon).", "Together these used 42 vCPU-minutes."]}}